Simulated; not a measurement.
{"formula": "Sc2AlB6", "space_group": "Pbam", "property": "optical response and colour of a metal", "method": {"name": "r²SCAN", "program": "dft", "known_error": "In our tests on 21 metals, its reflectance near 633 nm missed the measured one by 4 percentage points in the median, but by 19 to 28 in copper, TiN and AuAl₂, and in an earlier test by 38 in VN."}, "notes": ["The spectrum is that of independent particles, without local fields or spin–orbit coupling. The free electrons' damping isn't calculated, but taken as 0.1 eV. The transitions between bands are smeared by 0.1 eV, and their lifetimes, which would smooth peaks and dips, are left out.", "A reflectance is a flat surface's at normal incidence, and the colour is that of its mirror reflection in daylight. They and ε are means over polarisations. The film is free-standing and has that mean ε, and the sunlight is AM1.5G. The sphere is far smaller than the wavelength, and a value for a range is a mean over photon energy.", "The lowest plasmon is taken as the first energy at which ε₁ rises through zero with an ε₂ under 2, or under 5 if that zero is sharp. The strongest peak of energy loss can lie far higher. Over 8 eV ε₁ often grazes zero, so the plasmon can be many eV wide, and another zero could have counted. Its energy hasn't been tested against measurement."], "values": {"unscreened_plasma_energy_of_free_electrons_eV": 3.37, "least_unscreened_plasma_energy_over_polarisations_eV": 1.93, "polarisation_of_plasmon_and_onset": "along c", "lowest_plasmon_eV": 20.2, "interband_onset_eV": null, "reflectance_percent": {"450 nm": 42, "550 nm": 42, "633 nm": 43, "650 nm": 44}, "permittivity_at_633_nm": {"ε1": 4.0, "ε2": 10}, "interband_ε2": {"0.5 eV": 63, "0.75 eV": 47, "1 eV": 27, "1.25 eV": 18, "1.5 eV": 14, "2 eV": 10, "3 eV": 12, "5 eV": 8.2}, "colour_CIELAB": {"L*": 71, "a*": 0, "b*": 0, "C*": 0}, "sunlight_absorbed_by_an_opaque_piece_percent": 48, "daylight_through_a_10_nm_film_percent": 36, "width_of_hyperbolic_range_eV": 0.0, "absorption_of_a_small_sphere_in_water_um2_per_um3": {"400 to 700 nm": 16, "700 to 1350 nm": 6.4}, "mean_interband_ε2_from_800_to_2500_nm": 31}, "structure": {"cell": {"a": 8.929, "b": 11.215, "c": 3.42}, "sites": [["Sc", "4g", 0.0564, 0.1282, 0], ["Sc", "4g", 0.1805, 0.4131, 0], ["Al", "4g", 0.1409, 0.6801, 0], ["B", "4h", 0.022, 0.2883, 0.5], ["B", "4h", 0.0512, 0.5634, 0.5], ["B", "4h", 0.1002, 0.9723, 0.5], ["B", "4h", 0.1307, 0.8192, 0.5], ["B", "4h", 0.2023, 0.2383, 0.5], ["B", "4h", 0.2467, 0.078, 0.5]], "relaxed_in": "r²SCAN", "starting_structure": "a calculated one from the Open Quantum Materials Database"}, "ground_state": {"method": "r²SCAN", "program": "dft", "energy_above_hull_meV_per_atom": 0, "magnetic_order": "none"}, "notes_on_the_results": {"notes": ["The free electrons' plasma energy is 3.37 eV (1.9 along a, 2.4 along b and 5.0 along c). The plasmon is given for light polarised along c, where the crystal conducts best. That polarisation's ε₁ first rises through zero at 2.37 eV, but with an ε₂ of 9.7 that is too damped to count as a plasmon. The lowest zero that is sharp, or has little loss, is the plasmon at 20.20 eV.", "Up to 8 eV, the mean ε₂ of the transitions between bands has a local peak of 13 at 2.6 eV. For light polarised along c, the ε₂ of the transitions between bands is already over 1 at 0.3 eV, the lowest energy that is looked at, so no onset is given. A clear window, in which it stays under 1 just above the plasmon, is looked for only where the plasmon lies under 5 eV.", "At 633 nm, by axis, ε is 8.6 + 11i along a, 7.7 + 11i along b and −4.2 + 8.1i along c. Depending on the polarisation, it reflects 38% along a, 38% along b and 53% along c, a contrast of 15 points.", "The absorption of a small sphere of it in water has no strong, clear peak between 0.5 and 5 eV, but rises to 44 μm² per μm³ by 5 eV. The sphere's plasmon needs ε₁ near −3.5 and a small ε₂.", "From 0.3 eV, the lowest energy that is looked at, to 2.36 eV, ε₁ is negative for one polarisation and positive for another, and that is the widest of several such stretches. But to count as hyperbolic it has to be larger in size than ε₂ in both, and no such range is 0.05 eV wide. Within that stretch it comes nearest at 1.89 eV, where ε is 7.6 + 11i along a, 6.4 + 11i along b and −5.8 + 8.0i along c."]}, "run_times": {"this_property": ["r²SCAN single point with independent-particle optics (36 atoms, 180 k-points, 90-point k-mesh for the optics, 245 bands, k·p interpolation between the k-points): 73 s on 16 vCPUs (AMD EPYC)."]}}